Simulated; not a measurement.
{"material": "amorphous Zn₆₅In₂₅Sn₁₀ oxide", "nominal_atomic_percent": {"In": 11.24, "O": 55.06, "Sn": 4.49, "Zn": 29.21}, "how_its_cells_were_made": "The learned potential PET-MAD-S 1.6 cooled 6 melts of about 99 atoms (starting temperature 2700 to 3300 K) at 60 to 650 K/ps, with its pressure corrected to DFT's, to 45% of their starting temperature, and then to 300 K in a few ps. VASP, in r²SCAN+rVV10 without spin, then relaxed each glass's atoms and volume at 0 K. Springs kept the hot anions from pairing. So fast a quench leaves more disorder than a real glass has, and the composition may really crystallise or unmix.", "cell": "Number 1 of 6. One cell's values scatter about the glass's.", "atoms_in_the_cell": {"In": 12, "O": 56, "Sn": 4, "Zn": 30}, "structure": {"method": "A learned potential's quench, last relaxed in r²SCAN+rVV10 by our DFT code.", "cubic_cell_side_angstrom": 10.763, "positions_angstrom": {"In": [[7.95, 5.36, 7.6], [0.29, 3.53, 1.08], [9.14, 8.32, 9.22], [7.08, 8.02, 1.33], [3.74, 0.41, 8.77], [1.59, 6.26, 6.32], [4.05, 3.56, 1.08], [9.54, 9.86, 6.21], [7.66, 3.2, 10.08], [9.92, 4.29, 4.54], [1.55, 8.9, 8.37], [5.44, 0.55, 1.35]], "O": [[5.59, 5.0, 3.72], [9.08, 4.64, 9.23], [2.21, 6.89, 8.6], [9.06, 0.97, 2.85], [9.41, 10.15, 10.51], [3.44, 5.06, 10.32], [1.15, 5.17, 4.57], [5.46, 1.28, 5.26], [9.38, 3.98, 6.51], [2.48, 7.55, 1.08], [2.43, 2.03, 4.89], [0.85, 8.16, 6.43], [8.96, 7.18, 7.49], [3.62, 10.15, 1.39], [3.63, 7.0, 6.15], [3.18, 9.68, 4.22], [2.21, 2.63, 1.69], [4.75, 2.2, 2.71], [5.79, 9.12, 5.98], [5.84, 6.65, 8.58], [8.17, 0.71, 6.1], [6.23, 7.48, 3.18], [0.32, 7.9, 10.13], [9.08, 5.91, 3.6], [4.07, 8.98, 9.1], [0.37, 1.89, 7.78], [2.73, 10.3, 7.05], [0.36, 1.69, 0.14], [1.75, 10.63, 9.69], [0.33, 5.69, 1.26], [7.6, 2.96, 4.05], [8.09, 7.05, 10.55], [0.11, 2.99, 3.23], [3.93, 1.53, 10.7], [8.44, 8.71, 4.94], [3.43, 2.42, 8.03], [6.63, 10.51, 2.9], [4.69, 3.87, 5.97], [8.64, 1.59, 8.97], [0.3, 0.04, 5.09], [6.96, 3.5, 7.99], [8.99, 8.7, 2.0], [1.69, 4.46, 7.27], [7.52, 9.4, 8.23], [0.95, 4.36, 9.89], [5.75, 0.86, 8.35], [5.94, 4.05, 0.26], [6.86, 6.13, 5.95], [10.4, 9.86, 8.07], [3.12, 5.02, 2.56], [0.98, 10.45, 1.99], [7.23, 1.48, 0.66], [8.93, 3.82, 0.99], [5.22, 7.08, 0.78], [6.35, 9.65, 0.11], [0.84, 7.96, 3.41]], "Sn": [[2.15, 0.8, 0.75], [10.46, 0.73, 9.3], [5.63, 3.09, 4.31], [1.64, 6.26, 10.5]], "Zn": [[7.67, 0.87, 4.22], [2.08, 3.52, 3.57], [1.49, 6.21, 2.84], [1.36, 9.17, 4.87], [5.01, 5.78, 5.61], [8.47, 2.34, 7.12], [2.83, 3.28, 6.29], [6.04, 8.56, 9.16], [2.62, 3.83, 9.01], [5.31, 2.72, 7.61], [7.29, 0.22, 9.56], [8.18, 2.6, 2.2], [0.12, 0.97, 3.36], [4.05, 7.05, 8.12], [2.36, 9.02, 2.49], [4.68, 6.24, 2.45], [7.27, 6.0, 4.01], [10.69, 3.87, 8.17], [3.88, 9.0, 5.94], [5.46, 5.67, 10.19], [10.66, 9.02, 0.99], [7.36, 7.95, 6.57], [3.82, 0.73, 4.36], [6.51, 9.09, 4.17], [6.38, 0.06, 6.72], [8.43, 10.6, 1.46], [1.43, 1.0, 6.41], [9.25, 5.64, 0.26], [3.99, 8.52, 0.26], [9.62, 7.78, 3.61]]}}, "density": {"method": "The volume that VASP's r²SCAN+rVV10 gave after the learned potential's quench.", "known_error": "It was 4% from the measured density (root mean square) in 45 oxide glasses and dense films.", "g_per_cm3": 6.27}, "thermal_conductivity": {"method": "Calculated by the harmonic theory of Allen and Feldman, in r²SCAN+rVV10 without spin, by our plane-wave PAW DFT code. That relaxed the cell's atoms again at its volume, to 0.003 eV/Å, and found its force constants by perturbation theory, at 500 eV and Γ. They were interpolated to 4×4×4 wavevectors, with the long-ranged forces of the Born charges. A mode's diffusivity sums its couplings to the others by the heat flux, and we gave that sum's delta function a Gaussian's standard deviation of 0.94 meV, which is four spacings of the lower half of the modes. The modes have Bose–Einstein statistics, and the structure is frozen at every temperature. Anharmonicity, the long free paths of sound waves, any electrons' heat and a film's interfaces are left out.", "known_error": "It usually reads low, and it failed its check on films. For about 55 bulk oxide glasses at room temperature, it gave a median 0.8 of the measured value, and 0.65 to 1.1 for eight in ten. About a quarter of those were measured as diffusivities, which we multiplied by our own heat capacities. For 19 oxide and nitride films the median was 0.8 too, but that range was 0.5 to 1.6, and it predicted the changes between one laboratory's films no better than assuming none. In–Zn and In–Ga–Zn oxides read 0.45 to 0.75, and no oxide of Hf or Zr could be checked. Other temperatures are nearly unchecked, and the cold values can be much lower still, as Si₃N₄'s was at 100 K.", "at_300_k_w_per_m_k": 0.853, "along_x_y_and_z_at_300_k_w_per_m_k": [0.853, 0.903, 0.805], "by_temperature_w_per_m_k": {"100 K": 0.486, "150 K": 0.636, "200 K": 0.738, "250 K": 0.807, "300 K": 0.853, "400 K": 0.909, "500 K": 0.938, "600 K": 0.955}}, "dielectric_response": {"method": "Perturbation theory in r²SCAN+rVV10 by our DFT code, on a shifted 2×2×2 mesh, with the ions' part from the harmonic modes at Γ. One soft mode can dominate that part in a cell.", "known_error": "These weren't themselves checked against measurements. In 356 oxide cells both constants were a median 2% above those of a method in VASP, whose static constant erred by about 25% against measured oxides. That one was 1.6 to 1.8 times too high for five of nine films with much La or Zr, and only 0.4 to 0.6 of the four highest measured constants, those of Nb₂O₅, SrTa₂O₆, LaLuO₃ and a bismuth borate.", "electronic_dielectric_constant": 4.5, "static_dielectric_constant": 15.7, "mean_born_charges_e": {"In": 3.26, "O": -2.13, "Sn": 3.9, "Zn": 2.14}}, "notes_on_the_results": {"remarks": ["1 of the 6 melts showed Bragg peaks at first, and ended amorphous only when cooled again, faster."]}, "run_times": ["r²SCAN+rVV10 relaxation, perturbation theory with a field and Allen–Feldman sums in our DFT code (102 atoms): 636 s on 16 vCPUs (AMD EPYC)."]}